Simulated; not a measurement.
{"property": "how strain changes a point defect's energies", "host": "B20 CoSi", "formula": "CoSi", "defect": "Nb on a site of Co", "symbol": "Nb_Co", "method": "Plane-wave PAW DFT, in a supercell of 128 sites with 4×4×4 k-points, Methfessel–Paxton smearing of 0.2 eV and the defect's own symmetry, at 0 K and without vibrations, dispersion or spin–orbit coupling. It started on that site and was rattled and relaxed, and no other site was searched. PBEsol relaxed the atoms to 0.005 eV/Å without strain, and to 0.01 at each strain of the series. r²SCAN and RPBE each moved the atoms again, without strain. Each method has its own lattice and elastic constants, and its cutoff's middle is 390 eV in PBEsol, 570 eV in r²SCAN and 390 eV in RPBE. Each relaxed cell was searched for lower electronic states of that symmetry. A strained one starts from the unstrained structure and magnetic order, so another form may come lower under strain. Dipoles come from the stress less the perfect supercell's, averaged over the defect's own symmetry.", "known_error": "On about 4×4×4 k-points the main method (PBEsol, or RPBE in Fe, Co and Ni) missed 63 measured volumes of solutes and vacancies in elemental metals by just over 25% of their mean size on average, with every clear sign right, which narrowly fails a mark that was set beforehand. It was worst in iron and for both vacancies that were checked, whose contractions came out about twice the measured ones. No compound was checked. The series' departures from straight lines depend on the k-mesh, and are unsure.", "definitions": "Strain and stress are positive in tension. The conventional cell's a lies along x and its b in the plane of x and y, and tensors are listed as xx, yy, zz, yz, xz and xy. The elastic dipole is minus the formation energy's slope in the strain, with the atoms' chemical potentials fixed. The relaxation volume is that energy's slope in the pressure, where 1 Å³ is 6.24 meV/GPa. It's the crystal's change of volume at a fixed number of sites. An atom's listed neighbours are only its nearest, and may leave out bonds that are over about a tenth longer. Under biaxial strain the crystal is a film on the named plane with a free face, and under uniaxial stress a bar along the named direction with free sides, both by linear elasticity.", "notes": [], "host_crystal": {"space_group": "P2_13", "a_b_c_Å": {"PBEsol": [4.385, 4.385, 4.385], "r²SCAN": [4.382, 4.382, 4.382], "RPBE": [4.458, 4.458, 4.458]}, "volume_per_atom_Å3": {"PBEsol": 10.54, "r²SCAN": 10.52, "RPBE": 11.08}, "bulk_modulus_GPa": {"PBEsol": 241, "r²SCAN": 246, "RPBE": 208}, "elastic_constants_in_PBEsol_GPa": {"C11": 406, "C12": 159, "C44": 131}}, "structure_in_PBEsol": {"point_group_within_0.04_Å": "3", "in_words": "One Nb has 7 Si at 2.38 to 2.58 Å, and lies on a site of Co, which in the perfect crystal has 7 neighbours at a mean 2.35 Å.", "nearest_atoms_Å": ["Nb 0.00 0.00 0.00", "Si -1.38 -1.38 -1.38", "Si 0.09 0.94 -2.28", "Si 0.94 -2.28 0.09", "Si -2.28 0.09 0.94", "Si 2.39 0.11 0.97", "Si 0.11 0.97 2.39", "Si 0.97 2.39 0.11"]}, "change_in_the_cell's_moment_μB": {"PBEsol": 0.0, "r²SCAN": 4.5, "RPBE": 1.6}, "guest's_moment_μB": {"PBEsol": 0.0, "r²SCAN": 0.7, "RPBE": 0.3}, "Bader_charges_and_volumes_in_PBEsol": "Nb +0.68 e and 12.4 Å³; the perfect host's Co -0.54 e and 11.1 Å³; the perfect host's Si +0.54 e and 10.0 Å³", "elastic_dipole_eV": {"PBEsol": [19.6, 19.6, 19.6, 1.7, 1.7, 1.7], "r²SCAN": [22.6, 22.6, 22.6, 2.0, 2.0, 2.0], "RPBE": [17.9, 17.9, 17.9, 1.4, 1.4, 1.4]}, "relaxation_volume_Å3": {"PBEsol": 13.0, "r²SCAN": 14.7, "RPBE": 13.8}, "slopes_of_the_formation_energy": {"meV_per_%_of_biaxial_strain": {"(0 0 1)": {"PBEsol": -238, "r²SCAN": -279, "RPBE": -216}}, "meV_per_%_of_strain_under_uniaxial_stress": {"[1 0 0]": {"PBEsol": -86, "r²SCAN": -101, "RPBE": -77}}}, "agreement_of_the_methods": "Each of the defect's volumes and slopes has 3 methods. Of the 3 that aren't close to zero, they agree on every sign, and their range is a median 23% of the largest size.", "series_in_PBEsol": {"hydrostatic_pressure": {"volume_change_%": [-1.5, 0.0, 1.5], "pressure_GPa": [3.76, 0.0, -3.48], "defect": {"change_in_formation_energy_meV": [299, 0, -289], "mean_distance_from_Nb_to_its_7_nearest_Si_Å": [2.49, 2.503, 2.516]}}, "biaxial_strain_on_(0 0 1)": {"strain_%": [-2.0, -1.0, 0.0, 1.0, 2.0], "stress_GPa": [-9.63, -4.6, 0.0, 4.21, 8.05], "volume_change_per_unit_strain": 1.22, "defect": {"change_in_formation_energy_meV": [480, 239, 0, -237, -472], "mean_distance_from_Nb_to_its_7_nearest_Si_Å": [2.482, 2.493, 2.503, 2.514, 2.525]}}, "uniaxial_stress_along_[1 0 0]": {"strain_%": [-1.0, 0.0, 1.0], "stress_GPa": [-3.31, 0.0, 3.02], "volume_change_per_unit_strain": 0.44, "defect": {"change_in_formation_energy_meV": [84, 0, -86], "mean_distance_from_Nb_to_its_7_nearest_Si_Å": [2.5, 2.503, 2.507]}}}, "run_times": ["PBEsol relaxation, in the DFT code (128 atoms): 34 s on 32 vCPUs (Intel Xeon).", "PBEsol relaxation and search for lower states of the perfect supercell, in the DFT code (128 atoms): 75 s on 32 vCPUs (AMD EPYC).", "PBEsol relaxation and search for lower states, in the DFT code (128 atoms): 383 s on 32 vCPUs (Intel Xeon).", "PBEsol relaxations and searches for lower states under strain of the perfect supercell, in the DFT code, 3 runs (128 atoms): 165 to 366 s each on 32 vCPUs (AMD EPYC).", "PBEsol relaxations and searches for lower states under strain, in the DFT code, 3 runs (128 atoms): 695 to 1,756 s each on 32 vCPUs (AMD EPYC).", "r²SCAN relaxation and search for lower states of the perfect supercell, in the DFT code (128 atoms): 139 s on 32 vCPUs (AMD EPYC).", "r²SCAN relaxation and search for lower states, in the DFT code (128 atoms): 1,338 s on 32 vCPUs (AMD EPYC).", "RPBE relaxation and search for lower states of the perfect supercell, in the DFT code (128 atoms): 73 s on 32 vCPUs (AMD EPYC).", "RPBE relaxation and search for lower states, in the DFT code (128 atoms): 1,050 s on 32 vCPUs (Intel Xeon)."]}